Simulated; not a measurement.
{"formula": "SrC6", "space_group": "P6_3/mmc", "property": "surface energy and work function", "of": {"face": "(0 0 0 1)", "terminations": ["Sr, with 6 C at 2.46 Å beneath it as cut", "6 C, with Sr at 2.46 Å beneath it as cut"]}, "method": {"name": "r²SCAN on a slab", "program": "dft", "known_error": "In our r²SCAN tests, work functions were 0.2 eV too low on average and up to 0.7 (37 faces of 16 crystals), and five elements' mean surface energies within 21% of measurement; compounds' are untested."}, "notes": ["The surface stress is rough: in our test on one face of a metal, it went from 0.8 to 1.9 N/m with the mesh and the thickness.", "The cut breaks 37.1 Sr–C (2.85 Å) bonds per nm², for the two new faces together.", "The slab's two sides differ, so its energy and stress are their means, and any pair of numbers is in the order of the terminations.", "The slab is bare and stoichiometric. A learned potential (PET-OMat) chose its cut, and r²SCAN relaxed it from the crystal's own positions, with its middle held. A reconstruction may have been missed, and no other thickness was tried."], "values": {"mean_surface_energy_J_per_m2": 0.35, "work_function_eV": [3.04, 3.56], "mean_tensile_surface_stress_averaged_over_directions_N_per_m": 1.9, "outer_atoms_move_out_from_slab_middle_A": [{"Sr": -0.01}, {"C": 0.09}]}, "structure": {"cell": {"a": 4.319, "c": 9.847}, "sites": [["Sr", "2c", "1/3", "2/3", 0.25], ["C", "12i", 0.3334, 0, 0]], "relaxed_in": "r²SCAN", "starting_structure": "a calculated one from the Materials Project", "slab": {"atoms": 28, "thickness_A": 19.7, "surface_cell": {"a": 4.32, "b": 4.32, "gamma": 120.0}}}, "ground_state": {"method": "r²SCAN", "program": "dft", "energy_above_hull_meV_per_atom": 0, "magnetic_order": "none"}, "notes_on_the_results": {"notes": ["The atoms of so soft a crystal can stay where they began, with forces under the limit, so the outer atoms' moves are unsure.", "Another cut of this face gives 0.58 J/m²."]}, "run_times": {"this_property": ["The learned potential PET-OMat, first guess at the structure, which DFT may not use (14 atoms): 17 s on 4 vCPUs (AMD EPYC).", "The learned potential PET-OMat, screening and relaxations of candidate slabs, 2 runs: 6.2 min (at most 200 atoms, 1 face) and 11 min (at most 112 atoms, 13 faces) on 16 vCPUs (AMD EPYC).", "r²SCAN relaxation in a fixed cell, 2 runs (cell with vacuum): 11 s (28 atoms, 81 k-points, 8 steps) and 34 s (56 atoms, 45 k-points, 4 steps) on 16 vCPUs (AMD EPYC).", "r²SCAN single point, 4 runs: from 4 s (14 atoms, 1,183 k-points) to 94 s (56 atoms, 104 k-points, cell with vacuum) on 16 vCPUs, summing to 2.3 min.", "Together these used 5.5 vCPU-hours.", "These runs were for 2 cuts of its faces together."]}}